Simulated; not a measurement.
{"material": "amorphous Ni₆₈W₂₁Ti₁₁", "family": "amorphous metals", "design": {"base": "Ni", "second": "Ti", "second_percent": 11, "third": "W", "third_percent": 21, "fourth": null, "fourth_percent": 0}, "nominal_atomic_percent": {"Ni": 68.0, "Ti": 11.0, "W": 21.0}, "method": "The learned potential PET-MAD-S 1.6 cooled 6 melts of about 100 atoms (starting temperature 1800 to 2300 K) at 14 to 160 K/ps, with its pressure corrected to DFT's, to 45% of their starting temperature, and then to 300 K in a few ps. r²SCAN then relaxed each glass's atoms and volume at 0 K. So fast a quench leaves more disorder than a real glass has, and the composition may really crystallise or unmix. VASP then calculated the cells in r²SCAN at one k-point, without spin. A cell counts as relaxed if no force is over 0.15 eV/Å. A learned potential proposes how the ions follow a strain, and directions in which it slides are pinned. That can leave one cell's modulus a fifth too high. The moduli are Voigt's averages, an upper bound. Neighbours are counted within the mean of their solid-angle shells, and their means are over the atoms. The mean bond length averages each kind of bond's median. In the list of neighbours alone, the pairs of Ti and W with any metal are instead counted up to the first minimum in each pair's radial distribution function, pooled over our metallic glasses: 3.56 Å for Ni–Ti, 3.42 Å for Ni–W, 3.84 Å for Ti–Ti, 3.86 Å for Ti–W and 3.74 Å for W–W. Those minima are broad, and cutoffs that were 0.1 Å shorter would lower the count around Ti by 3% and W by 2%. The longest of those pairs needn't touch. The solid-angle shells leave out a large atom's furthest neighbours, so the mean coordination number is under this list's average of 13.0, and the mean bond length is shorter than it would be over this list's pairs. Counts up to those minima weren't in the check against measurements. The formation energy is from the elements' crystals and molecules, whose runs had their own cutoff and k-meshes, with no correction.", "check_against_measurements": {"summary": "Against measurements on amorphous metals, this method's mean error, and its root-mean-square error in a change, were: density 3% high and 9% (31 cases); Young's modulus 9% low and 17% (58 cases, and 2 with no value). Over amorphous materials of all sorts, they were 1% high and 2% for 50 bond lengths, and 1% high and 13% for 53 coordination numbers. No formation energy or thermal conductivity was compared. Magnetisations were compared almost only for alloys rich in Fe, Co and Ni. The spins start parallel, so a dilute alloy can keep a moment here and really be no ferromagnet, as Co₄₅Y₅₅ did, with 0.12 T.", "properties": {"density": {"bar": "missed, with an error in a change of 9%, against a bar of 5.5% and 80% for predicting no change", "least_change_taken_as_resolved": "10%"}, "Young's modulus": {"bar": "missed, with an error in a change of 17% (20% among films), against a bar of 11% and 81% for predicting no change", "least_change_taken_as_resolved": "22%"}}}, "density_g_per_cm3": {"mean": 11.349, "standard_error": 0.007, "cells": 5}, "youngs_modulus_gpa": null, "mean_coordination": {"mean": 12.212, "standard_error": 0.076, "cells": 5}, "mean_bond_length_angstrom": {"mean": 2.581, "standard_error": 0.003, "cells": 5}, "formation_energy_ev_per_atom": {"mean": -0.014, "standard_error": 0.003, "cells": 5}, "reuss_lower_bound_on_youngs_modulus_gpa": null, "neighbours": {"Ni": {"Ni": {"number": 7.259, "median_distance_angstrom": 2.502}, "Ti": {"number": 1.803, "median_distance_angstrom": 2.599}, "W": {"number": 3.074, "median_distance_angstrom": 2.61}}, "Ti": {"Ni": {"number": 11.145, "median_distance_angstrom": 2.599}, "Ti": {"number": 1.382, "median_distance_angstrom": 3.213}, "W": {"number": 3.036, "median_distance_angstrom": 3.095}}, "W": {"Ni": {"number": 9.952, "median_distance_angstrom": 2.61}, "Ti": {"number": 1.59, "median_distance_angstrom": 3.095}, "W": {"number": 3.143, "median_distance_angstrom": 2.884}}}, "notes_on_the_results": {"why_null": "Values of youngs_modulus_gpa and reuss_lower_bound_on_youngs_modulus_gpa that aren't known to be sound are left out.", "remarks": ["2 of the 6 melts showed Bragg peaks at first, and ended amorphous only when cooled again, faster.", "Cell 1 gave no relaxation. The relaxation stalled."]}, "run_times": ["melt and quench on the learned potential PET-MAD-S 1.6 (with VASP's single points, to correct its pressure), 6 runs (100 atoms): 6,724 to 15,496 s each on 4 vCPUs (AMD EPYC).", "r²SCAN relaxation in VASP, 6 runs (100 atoms): 926 to 2,192 s each on 16 vCPUs (AMD EPYC, Intel Xeon).", "r²SCAN elastic constants in VASP, 5 runs (100 atoms): 1,199 to 2,092 s each on 16 vCPUs (AMD EPYC, Intel Xeon)."]}